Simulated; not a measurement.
{"formula": "La5O4(TeO3)2I3", "space_group": "C2/m", "property": "electric field gradients and quadrupole couplings", "method": {"name": "r²SCAN", "program": "dft", "known_error": "In our tests on 74 crystals, 83 quadrupole couplings of various elements lay typically 10% from the measured ones, and within 25% four times in five, though small ones can be far off."}, "notes": ["The gradients are for atoms at rest. Vzz is the tensor's principal value of largest size. A coupling is the size of eQVzz/h, for the isotope's tabulated quadrupole moment Q (Stone, IAEA, INDC(NDS)-0833, 2021). A site's number counts its element's sites in the structure's order.", "Spin–orbit coupling is left out, which can move the gradients at and beside Te and I. In our tests it moved some heavy elements' by next to nothing, and Bi's in Bi₂Se₃ by over half.", "The remaining notes are on the crystal's structure and ground state.", "The gap in r²SCAN is typically 20 to 30% too narrow, by our tests.", "With spin–orbit coupling a gap in r²SCAN is usually too narrow, so it needn't be nearer the real one than the gap without."], "caution": "Some of these results are doubtful; see the notes after them.", "values": {"sites": {"La1": {"Vzz_1e21_V_per_m2": -12.5, "asymmetry": 0.37, "isotope": "139La", "quadrupole_coupling_size_MHz": 62.2, "highest_NQR_line_MHz": 13.1}, "La2": {"Vzz_1e21_V_per_m2": 7.47, "asymmetry": 0.54, "isotope": "139La", "quadrupole_coupling_size_MHz": 37.2, "highest_NQR_line_MHz": 7.73}, "La3": {"Vzz_1e21_V_per_m2": -16.2, "asymmetry": 0.62, "isotope": "139La", "quadrupole_coupling_size_MHz": 80.7, "highest_NQR_line_MHz": 16.6}, "Te": {"Vzz_1e21_V_per_m2": -46.4, "asymmetry": 0.16}, "I1": {"Vzz_1e21_V_per_m2": 10.9, "asymmetry": 0.97, "Vzz_axis": "at 18° to its shortest bond (to La)", "isotope": "127I", "quadrupole_coupling_size_MHz": 182, "highest_NQR_line_MHz": 48.3}, "I2": {"Vzz_1e21_V_per_m2": 3.22, "asymmetry": 0.58, "Vzz_axis": "towards a neighbouring Te", "isotope": "127I", "quadrupole_coupling_size_MHz": 53.5, "highest_NQR_line_MHz": 15.2}, "O1": {"Vzz_1e21_V_per_m2": 9.96, "asymmetry": 0.23, "isotope": "17O", "quadrupole_coupling_size_MHz": 6.16, "highest_NQR_line_MHz": 1.83}, "O2": {"Vzz_1e21_V_per_m2": 10.2, "asymmetry": 0.13, "isotope": "17O", "quadrupole_coupling_size_MHz": 6.32, "highest_NQR_line_MHz": 1.89}, "O3": {"Vzz_1e21_V_per_m2": 0.96, "asymmetry": 0.89, "isotope": "17O", "quadrupole_coupling_size_MHz": 0.592, "highest_NQR_line_MHz": 0.159}}}, "structure": {"cell": {"a": 13.186, "b": 5.794, "c": 11.078, "beta": 94.23}, "sites": [["La", "2a", 0, 0, 0], ["La", "4i", 0.2966, 0, 0.097], ["La", "4i", 0.3853, 0, 0.783], ["Te", "4i", 0.0739, 0, 0.7008], ["I", "2d", 0, 0.5, 0.5], ["I", "4i", 0.1899, 0, 0.3715], ["O", "4i", 0.2071, 0, 0.7672], ["O", "8j", 0.0373, 0.2389, 0.8075], ["O", "8j", 0.1485, 0.2525, 0.0542]], "relaxed_in": "r²SCAN", "starting_structure": "a guess, made by putting other elements into another crystal's structure, and relaxing or resizing it with learned potentials"}, "ground_state": {"method": "r²SCAN", "program": "dft", "energy_above_hull_meV_per_atom": 0, "magnetic_order": "none"}, "notes_on_the_results": {"notes": ["By Löwdin's projections, I1's p orbital along the axis of Vzz holds 1.77 electrons, and the two across it 1.88 each on average; I2's p orbital along the axis of Vzz holds 1.81 electrons, and the two across it 1.80 each on average. These counts move charge from anions to cations, so they compare only between sites with like neighbours, and to about 0.03 electron. In our tests an imbalance of under 0.2 electron followed the gradient poorly.", "Where the asymmetry is near 1, Vzz's sign and axis say little."]}, "run_times": {"this_property": ["r²SCAN single point with electric field gradients (20 atoms, 108 k-points): 19 s on 16 vCPUs (Intel Xeon).", "r²SCAN single point (20 atoms, 108 k-points): 41 s on 16 vCPUs (Intel Xeon).", "Together these used 16 vCPU-minutes."]}}